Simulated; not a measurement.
{"formula": "Sc4CO3", "space_group": "Pm-3m", "property": "band gap", "method": {"name": "HSE06, without phonons or spin–orbit coupling", "program": "dft", "known_error": "In our tests HSE06 closed several narrow gaps, of up to 0.3 eV, and an optical one of 0.75 eV. A zero can also be false where the real crystal has a lower symmetry."}, "notes": ["The calculation keeps the crystal's symmetry, so it could miss a gap that needs orbitals or charges to order, or atoms to pair."], "structure": {"cell": {"a": 4.499}, "sites": [["Sc", "1a", 0, 0, 0], ["Sc", "3c", 0, 0.5, 0.5], ["C", "1b", 0.5, 0.5, 0.5], ["O", "3d", 0.5, 0, 0]], "relaxed_in": "r²SCAN", "starting_structure": "a calculated one from the Alexandria database"}, "values": {"band_gap_eV": 0.0}, "ground_state": {"method": "r²SCAN", "program": "dft", "energy_above_hull_meV_per_atom": 28, "band_gap_eV": 0.0, "magnetic_order": "none"}, "run_times": {"this_property": ["HSE06 single point with band energies (8 atoms, 256 k-points, bands at 3 k-points): 18 s on 16 vCPUs (AMD EPYC)."]}}